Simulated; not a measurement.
{"formula": "Ta3Ir4Al", "space_group": "P4/mmm", "property": "electric field gradients and quadrupole couplings", "method": {"name": "r²SCAN", "program": "dft", "known_error": "These runs use's own PAW data, which differ from the ground state's."}, "notes": ["The gradients are for atoms at rest. Vzz is the tensor's principal value of largest size. A coupling is the size of eQVzz/h, for the isotope's tabulated quadrupole moment Q (Stone, IAEA, INDC(NDS)-0833, 2021). A site's number counts its element's sites in the structure's order.", "Spin–orbit coupling is left out, which can move the gradients at and beside Ta and Ir. In our tests it moved some heavy elements' by next to nothing, and Bi's in Bi₂Se₃ by over half."], "caution": "Some of these results are doubtful; see the notes after them.", "structure": {"cell": {"a": 2.884, "c": 14.641}, "sites": [["Ta", "1a", 0, 0, 0], ["Ta", "2g", 0, 0, 0.2618], ["Ir", "2h", 0.5, 0.5, 0.1296], ["Ir", "2h", 0.5, 0.5, 0.3915], ["Al", "1b", 0, 0, 0.5]], "relaxed_in": "r²SCAN", "starting_structure": "a calculated one from the Alexandria database"}, "values": {"sites": {"Ta1": {"Vzz_1e21_V_per_m2": 5.46, "asymmetry": 0.0, "isotope": "181Ta", "quadrupole_coupling_size_MHz": 418, "highest_NQR_line_MHz": 89.6}, "Ta2": {"Vzz_1e21_V_per_m2": 1.05, "asymmetry": 0.0, "isotope": "181Ta", "quadrupole_coupling_size_MHz": 80.6, "highest_NQR_line_MHz": 17.3}, "Ir1": {"Vzz_1e21_V_per_m2": -1.89, "asymmetry": 0.0, "Vzz_axis": "along c", "isotope": "191Ir", "quadrupole_coupling_size_MHz": 37.2, "highest_NQR_line_MHz": 18.6}, "Ir2": {"Vzz_1e21_V_per_m2": 5.31, "asymmetry": 0.0, "Vzz_axis": "along c", "isotope": "191Ir", "quadrupole_coupling_size_MHz": 105, "highest_NQR_line_MHz": 52.4}, "Al": {"Vzz_1e21_V_per_m2": -0.17, "asymmetry": 0.0, "isotope": "27Al", "quadrupole_coupling_size_MHz": 0.601, "highest_NQR_line_MHz": 0.18}}}, "ground_state": {"method": "r²SCAN", "program": "dft", "energy_above_hull_meV_per_atom": 6, "magnetic_order": "none"}, "notes_on_the_results": {"notes": ["By Löwdin's projections in the DFT code, Ir1's d orbitals hold 7.91 electrons, and dxy + dx²−y² − (dxz + dyz)/2 − dz² is −0.02, with z along the axis of Vzz; Ir2's d orbitals hold 8.06 electrons, and dxy + dx²−y² − (dxz + dyz)/2 − dz² is −0.03, with z along the axis of Vzz. These counts move charge from anions to cations, so they compare only between sites with like neighbours, and to about 0.03 electron. A positive imbalance makes Vzz more positive, but uneven p orbitals, which aren't counted, often outweigh it.", "The gradient at Ir1 and Ir2 is less sure than the known error says.", "At Ta1, Ta2 and Al, a coarser mesh of k-points may change the gradient by up to a quarter, or by 0.04 × 10²¹ V/m² where it is small."]}, "run_times": {"this_property": ["r²SCAN single point with electric field gradients (8 atoms, 3,136 k-points): 2.0 min on 4 vCPUs (Intel Xeon).", "r²SCAN single point with electric field gradients on a coarser k-mesh as a check (8 atoms, 1,452 k-points): 35 s on 4 vCPUs (Intel Xeon).", "r²SCAN single point (8 atoms, 864 k-points): 24 s on 4 vCPUs (AMD EPYC).", "Together these used 12 vCPU-minutes."]}}